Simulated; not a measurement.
{"formula": "DyMgAg", "space_group": "P-62m", "property": "plasma frequency and Fermi velocity", "method": {"name": "r²SCAN", "program": "Our DFT code and BoltzTraP2 26.3.1", "known_error": "In our tests on 28 metals, its plasma frequencies missed the measured ones by 13% in the median and were mostly too high, most of all in the magnets Fe and FeSn, at 1.7 and 2.6 times the measured."}, "notes": ["BoltzTraP2 interpolated the bands from 228 irreducible k-points. The sums over the Fermi surface are at 300 K, without spin–orbit coupling. The plasma frequency is Drude's, unscreened. All electrons are taken to have one mean free path λ, which isn't calculated. Correlations that make electrons heavier are left out.", "The remaining notes are on the crystal's structure and ground state.", "Dy is calculated as trivalent, with its 4f electrons held in the core, so their moment and levels are left out. Its PAW file is pslibrary's, regenerated with an added f projector that was set by agreement with VASP."], "structure": {"cell": {"a": 7.607, "c": 4.167}, "sites": [["Dy", "3f", 0.4143, 0, 0], ["Mg", "3g", 0.756, 0, 0.5], ["Ag", "1a", 0, 0, 0], ["Ag", "2d", "1/3", "2/3", 0.5]], "relaxed_in": "r²SCAN", "starting_structure": "a calculated one from the Materials Project"}, "values": {"plasma_frequency_eV": 3.76, "rms_fermi_velocity_1e5_m_per_s": 4.17, "resistivity_times_mean_free_path_1e-16_ohm_m2": 15.9, "lowest_plasma_frequency_eV": 3.05, "highest_plasma_frequency_eV": 4.87, "resistivity_times_mean_free_path_along_best_axis_1e-16_ohm_m2": 9.09, "resistivity_times_mean_free_path_along_worst_axis_1e-16_ohm_m2": 25.4}, "ground_state": {"method": "r²SCAN", "program": "our DFT code", "energy_above_hull_meV_per_atom": 0, "magnetic_order_without_4f_moments": "none"}, "notes_on_the_results": {"notes": ["The plasma frequency is 3.05 eV in the ab plane and 4.87 along c, with a root mean square of 3.76. On their own k-mesh, these sums have 0.72 states per eV and atom at the Fermi level.", "The resistivity times λ is 25.4 × 10⁻¹⁶ Ω m² in the ab plane and 9.09 along c, with a harmonic mean of 15.9."]}, "run_times": {"this_property": ["Our DFT code, r²SCAN single point with band energies (9 atoms, 250 k-points, bands at 42 k-points): 18 s on 4 vCPUs (AMD EPYC).", "Our DFT code, r²SCAN single point with band energies, 4 runs (9 atoms, 250 k-points): from 16 s (bands at 108 k-points) to 22 s (bands at 228 k-points) on 16 vCPUs (AMD EPYC), summing to 73 s.", "BoltzTraP2, band interpolation and Boltzmann transport, 3 runs (9 atoms, 6 bands): from 5 s (42 irreducible k-points) to 5 s (228 irreducible k-points) on 4 vCPUs (AMD EPYC), summing to 15 s.", "Together these used 22 vCPU-minutes."]}}